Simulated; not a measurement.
{"title": "A matched pair for the selective deposition of Ru: RuCpEt(CO)₂, with aniline as the inhibitor, on TiN(100) and on SiO₂", "precursor": "RuCpEt(CO)₂ [dicarbonyl(cyclopentadienyl)(ethyl)ruthenium]", "inhibitor": "aniline", "co-reactant": "H₂ [hydrogen]", "series": ["Selective deposition: each precursor, after aniline, on two surfaces. The first is bare TiN(100), and the second is amorphous SiO₂ with 4.1 OH per nm²", "Selective deposition: RuCpEt(CO)₂ [dicarbonyl(cyclopentadienyl)(ethyl)ruthenium], after each inhibitor, on two surfaces. The first is bare TiN(100), and the second is amorphous SiO₂ with 4.1 OH per nm²"], "method": "Plane-wave PAW DFT, on periodic slabs. Learned potentials quenched any glass and proposed the poses and paths, and r²SCAN+rVV10 refined the lowest, so it gives the structures, bond lengths and charges. The other functionals' energies are single points on those structures, with hybrids only where the slab has a gap. A lower pose or path may exist, and only a few sorts of first reaction were searched. On a layer those were up to three sorts at what is left of the surface, and one attack on the inhibitor.", "known_errors": "Such calculations failed our test of whether they predict a measured selectivity. A kinetic rule, which we fixed beforehand, turned their energies into a call of growth on one surface, on the other, or with no selectivity. It was right for 22 of 50 published cases (44%), where always saying “no selectivity” is right for 25. Of the 25 selective cases it got 6 and had 3 backwards, and it called 9 of the other 25 selective. Where all the functionals agreed it was right for 19 of 38. On 24 further cases it got 11, as does that same guess. This tests the slabs, the energies and that rule together, and says nothing of any one energy's accuracy. The simpler comparisons of rates that are given here weren't tested themselves, and neither they nor the methods' agreement should be read as a forecast of whether or where a film grows. Each surface is one small, ideal patch, which is taken to stay as it is. A rate is that of the most reactive site that was found, however scarce, so a face with few such sites can seem as reactive as one with many. Steps, grain boundaries, dirt, later reactions, the precursor's decomposition in the gas and the growth of nuclei are left out, so a ratio of first steps' rates isn't a film's selectivity. This method's transition states missed our check against measurements: r²SCAN+rVV10 put 18 of 19, mostly of small molecules on silicon and metals, lower against the gas than experiments do, and was off by 0.38 eV on average (76% of their mean size, or 3.7 decades in a rate at 250 °C), and rev-vdW-DF2 by 0.30 eV (59%). A second check judged r²SCAN+rVV10's mean errors by pass marks that we fixed beforehand. Its measurements are mostly of small molecules, and its desorptions mostly of weakly bound ones, near 200 K. The 55 free-energy barriers to desorption from metals were 22% off, mostly too high, which passes, but is no better than guessing one value for all (rev-vdW-DF2 was 30% off, mostly too low, and misses). Without Au and Ag r²SCAN+rVV10's error is 32%, which would miss. The 31 on bare oxides and graphite were 18% off, which passes (rev-vdW-DF2 was 29% off, and misses). The 20 prefactors of desorption were 1.5 decades off, mostly too high, which only just passes, but is no better than guessing one value for all. The 16 free-energy barriers to a first reaction on metals were 26% off, mostly too low, which misses (rev-vdW-DF2 was 26% off, mostly too low, and misses). The 14 free-energy barriers to a layer's decomposition on metals were 51% off, mostly too high, which misses, and is no better than guessing one value for all (rev-vdW-DF2 was 50% off, and misses). The worst was four times too high, in a perfect layer that left its fragments no free site, and 3 more layers gave no value. The 10 chances that a precursor reacts at a collision were 4.2 decades off, too high in 8, which misses, and is no better than guessing one value for all (rev-vdW-DF2 was 4.0 decades off, too high in 8, and misses). About half of those references are our estimates from the dose that saturates a face, whereas the calculation is for its best site. The 12 chances that H₂ or CH₄ reacts at a collision with a metal were 1.6 decades off, too high in 12, which passes (rev-vdW-DF2 was 1.0 decades off, too high in 10, and passes). The 43 full layers' densities were 27% off, which misses. On metals the outcome was right for 42 of 43 molecules that react on heating, and 18 of 27 that leave whole, which misses. Another 5 of its slowest cases hadn't ended. No rate was checked for a precursor of Mo, Ru or Hf, on a native oxide, or for any precursor on a layer. The SiO₂ slab isn't in its lowest form. The values here count from the slab as it was prepared, unless they say otherwise.", "definitions": "Energies are electronic ones, in eV, with no zero-point term. A binding energy, a top and a reaction energy count from the surface and the molecule apart, and are negative where they lie lower. A reaction's top is its highest saddle, or what stands in for one, and its products may lie higher still. Its barrier is that top above the whole molecule's bound state, as it's given. No barrier was searched between that state and the gas or a path's start, so the desorption barrier is taken as the binding's size. A reaction's values are those of the site where its path was followed, and its product may lie lower at another. A table of the fastest reaction's rates takes each method's own fastest at each temperature. But on a layer each reaction's way in from the gas was followed too, and gives the top where it's the harder step. A layer's loss counts from the intact layer, with any co-reactant apart. It's that of one of the better-held molecules, so a weaker one may go sooner, and the last ones later. A method that has no value for it is given r²SCAN+rVV10's in the fates. Those and the uptakes are a freshly dosed layer's, before any co-reactant. A star marks what is bound to the surface, and ·H a molecule or ligand that has taken up a hydrogen.", "rates": {"about": "Rates are by transition-state theory, from each named method's energies on r²SCAN+rVV10's structures, with a value for each temperature. The spread is the range of the methods' logarithms. rev-vdW-DF2 and optB88-vdW are close kin, so their agreement shows little. Gases are ideal, with their translation, rigid rotation, symmetry number and spin. Calculated vibrations are r²SCAN+rVV10's harmonic ones, of the whole molecule and of the surface's light atoms that it engages. A small imaginary one counts as real, and any under 50 cm⁻¹ is raised to that. Estimated vibrations come from a rule of ours, which turns a gas's rigid motions into soft vibrations and is fitted to calculated ones, so their prefactors are only typical ones. On 919 calculated states, most of them outside that fit, it misses the free energy's thermal part by 12% on average (about 13-fold in a rate at 280 °C), and by far more with bulky ligands, so it's shifted to match a like calculated state where there is one. For a bulky precursor that is bonded or reacting on an insulator's layer, that shift instead comes from fits of ours to how tightly its structure is held, made on about 4,000 calculated states. With each face left out in turn, they miss those states' thermal part by 5% on average (about threefold in a rate at 250 °C). They're less sure in the most crowded states, and at a top that is no saddle. On a conductor's layer the same fits are used, and are less sure, since they were made on insulators. They're corrected there by half of their mean miss on the clean face, for that precursor or else for others. Every site is taken to cover 0.2 nm², to match the calculated one, to ignore its neighbours and to trap each molecule that strikes it while it's empty. Desorption follows from that by detailed balance. “At once” marks a constant over kT/h, about 10¹³ s⁻¹, where this theory fails and no spread is given. A reaction's rate is how fast an unreacted site is converted for good, if that were its only reaction. A product can fall back until its by-product leaves, or until a further step uses it up, which is assumed to take a second. Only the time that a site spends unreacted is counted, so a rate can exceed that step's. A layer's group that leaves as a molecule counts as lost only once it's in the gas. An H atom that splits off an arriving molecule on a metal is assumed not to return. The rate includes the wait for a molecule, so it can't exceed the collisions, and methods that all reach that limit may still differ on the barrier. Tunnelling, other conformers and a weakly bound molecule's free gliding are left out, so the spread isn't the whole error. These are single steps on an ideal face, and not rates of growth.", "celsius": [150, 250, 350], "pressures_Pa": {"inhibitor": 100, "co-reactant": 100}}, "surfaces": {"TiN(100)": {"is": "bare TiN(100)", "work_function_eV": {"r²SCAN+rVV10": 2.79}}, "SiO₂": {"is": "amorphous SiO₂ with 4.1 OH per nm²", "note": "This is one patch of 1.5 nm² of one glass, whose sites differ from each other and from other patches'. It has strained small rings, and hollows about 5 Å deep.", "slab's_band_edges_from_the_vacuum_eV": {"r²SCAN+rVV10": {"highest_filled": -8.15, "lowest_empty": -1.93}, "HSE06-D3(BJ)": {"highest_filled": -9.09, "lowest_empty": -1.75}}}}, "precursor_on_the_clean_surfaces": {"TiN(100)": {"whole_molecule": {"held_by": "4 bonds between its C and the face's Ti and 2 bonds between its O and the face's Ti", "shortest_distances_Å": {"its C to the face's Ti": 2.24, "its O to the face's Ti": 2.13}, "its_most_stretched_bond": "C–O, by 7%", "bader_charge_of_the_bound_molecule_e": -1.21, "binding_energy_eV": {"r²SCAN+rVV10": -1.76, "rev-vdW-DF2": -1.28, "optB88-vdW": -1.52, "spread": "0.48 eV (27%)"}, "vibrations": "calculated", "desorption": {"log10_prefactor_per_second_at_250_C": 19.5, "log10_rate_constant_per_second": {"r²SCAN+rVV10": [-1.1, 2.9, 5.5], "rev-vdW-DF2": [4.6, 7.5, 9.4], "optB88-vdW": [7.4]}}}, "fastest_reaction_by_r²SCAN+rVV10_at_250_C": {"equation": "RuCpEt(CO)₂ → Ru(C₅H₅)(CO)₂* + Et*", "doubts": ["Some of these results are doubtful; see the notes after them."], "sort": "scission of its Ru–Et bond", "lengths_at_its_top_Å": {"Ru–C, parting": 2.69}, "bader_charge_of_the_gas's_atoms_at_its_end_e": -1.23, "reaction_energy_eV": {"r²SCAN+rVV10": -2.45, "rev-vdW-DF2": -1.82, "optB88-vdW": -2.15, "spread": "0.63 eV (26%)"}, "vibrations": "calculated", "log10_prefactor_per_second_at_250_C": 15.3, "notes_on_the_results": {"doubts": ["Its reaction energy is that of a lower form of the product, to which no way was calculated."]}}, "other_reactions": [{"equation": "RuCpEt(CO)₂ → RuC₉H₁₀O₂*, with new covalent bonds", "doubts": ["Some of these results are doubtful; see the notes after them."], "r²SCAN+rVV10": {"reaction_energy_eV": -1.43}, "notes_on_the_results": {"doubts": ["At 250 °C its product mostly falls back.", "Its saddle is very loose, or another motion's."]}}, {"equation": "RuCpEt(CO)₂ → Ru(C₅H₅)Et(CO)* + CO*", "doubts": ["Some of these results are doubtful; see the notes after them."], "r²SCAN+rVV10": {"reaction_energy_eV": -1.26}, "notes_on_the_results": {"doubts": ["At 250 °C its product mostly falls back.", "Its reaction energy is that of a lower form of the product, to which no way was calculated."]}}, {"equation": "RuCpEt(CO)₂ → C₉H₉O₂Ru* + H*, by C–H scission, with the H going to the face's N", "r²SCAN+rVV10": {"reaction_energy_eV": -0.49}, "notes_on_the_results": {"doubts": ["At 250 °C its product mostly falls back."]}}]}, "SiO₂": {"cell": "1.45 nm², 101 atoms before the gas, 1×1 k-points and 540 eV", "doubts": ["Some of these results are doubtful; see the notes after them."], "whole_molecule": {"held_by": "2 hydrogen bonds between its O and the face's H", "shortest_distances_Å": {"its O to the face's H": 1.78}, "bader_charge_of_the_bound_molecule_e": 0.03, "binding_energy_eV": {"r²SCAN+rVV10": -1.08, "rev-vdW-DF2": -0.96, "optB88-vdW": -1.32, "HSE06-D3(BJ)": -1.16, "ωB97M-V": -1.03, "spread": "0.36 eV (33%)"}, "vibrations": "calculated", "desorption": {"log10_prefactor_per_second_at_250_C": 19.2, "log10_rate_constant_per_second": {"r²SCAN+rVV10": [7.8, 11.4], "rev-vdW-DF2": [9.1, 11.1, 12.4], "optB88-vdW": [4.9, 7.6, 9.5], "HSE06-D3(BJ)": [6.8, 9.2, 10.8], "ωB97M-V": [8.3, 10.4, 11.8]}}}, "fastest_reaction_by_r²SCAN+rVV10_at_250_C": {"equation": "O–H* + RuCpEt(CO)₂ → O–Ru(C₅H₅)(CO)₂* + C₂H₆", "doubts": ["Its top is the highest structure on the lowest way through all that DFT's search calculated, and may be no true saddle.", "Some of these results are doubtful; see the notes after them."], "sort": "exchange of its Et with the face's O–H", "lengths_at_its_top_Å": {"O–H, parting": 1.42, "Ru–C, parting": 2.34, "H–C, forming": 1.39}, "reaction_energy_with_the_by_product_in_the_gas_eV": {"r²SCAN+rVV10": -1.17, "rev-vdW-DF2": -1.12, "optB88-vdW": -1.42, "HSE06-D3(BJ)": -1.27, "ωB97M-V": -1.4, "spread": "0.30 eV (26%)"}, "desorption_barrier_of_the_by_product_eV": {"r²SCAN+rVV10": 0.19, "rev-vdW-DF2": 0.16, "optB88-vdW": 0.24, "HSE06-D3(BJ)": 0.19, "ωB97M-V": 0.19, "spread": "0.08 eV (42%)"}, "vibrations": "calculated", "log10_prefactor_per_second_at_250_C": 14.1, "notes_on_the_results": {"doubts": ["An approximate top stands in for its transition state, so its rate is rough."]}}, "other_reactions": [{"equation": "O–H* + RuCpEt(CO)₂ → O–RuEt(CO)₂* + CpH", "doubts": ["Some of these results are doubtful; see the notes after them."], "r²SCAN+rVV10": {"reaction_energy_with_the_by_product_in_the_gas_eV": 1.08, "the_same_with_the_product_settled_to_a_lower_form_which_the_rates_do_not_use_eV": 0.85}, "notes_on_the_results": {"doubts": ["Its rate has the by-product leave before the product takes its settled form, which has more bonds to the face. If the two go together, the reaction may last more readily than its rate says, by up to 2.1 decades in r²SCAN+rVV10 at 250 °C."]}}, {"equation": "RuCpEt(CO)₂ → Ru(C₅H₅)Et(CO)* + CO", "r²SCAN+rVV10": {"reaction_energy_with_the_by_product_in_the_gas_eV": 1.46, "the_same_with_the_product_settled_to_a_lower_form_which_the_rates_do_not_use_eV": 1.31}}], "notes_on_the_results": {"doubts": ["D3's coefficients for Ru switch near these structures, by a step of about 0.08 eV for each such atom, so HSE06-D3(BJ)'s values are less sure."]}}}, "inhibitor_on_the_clean_surfaces": {"TiN(100)": {"whole_molecule": {"held_by": "1 bond between its N and the face's Ti", "shortest_distances_Å": {"its N to the face's Ti": 2.37}, "bader_charge_of_the_bound_molecule_e": -0.05, "binding_energy_eV": {"r²SCAN+rVV10": -1.35, "rev-vdW-DF2": -1.16, "optB88-vdW": -1.31, "spread": "0.19 eV (14%)"}, "vibrations": "calculated", "desorption": {"log10_prefactor_per_second_at_250_C": 17.6, "log10_rate_constant_per_second": {"r²SCAN+rVV10": [2.8, 5.7, 7.6], "rev-vdW-DF2": [5.0, 7.5, 9.1], "optB88-vdW": [3.2, 6.0, 7.9], "spread": [2.2, 1.8]}}}, "fastest_reaction_by_r²SCAN+rVV10_at_250_C": {"equation": "aniline → NHPh* + H*, by N–H scission, with the H going to the face's N", "doubts": ["Some of these results are doubtful; see the notes after them."], "sort": "scission of its N–H bond at the face's N", "lengths_at_its_top_Å": {"N–H, parting": 1.37, "H–N, forming": 1.25}, "bader_charge_of_the_gas's_atoms_at_its_end_e": -0.31, "reaction_energy_eV": {"r²SCAN+rVV10": -0.71, "rev-vdW-DF2": -0.42, "optB88-vdW": -0.57, "spread": "0.29 eV (41%)"}, "vibrations": "calculated and estimated", "log10_prefactor_per_second_at_250_C": 12.7, "notes_on_the_results": {"doubts": ["By r²SCAN+rVV10 at 250 °C its H could return within a second, so its rate holds only if that H is carried off."]}}, "other_reactions": [{"equation": "aniline → C₆H₆N* + H*, by C–H scission, on the face's metal atoms", "doubts": ["Some of these results are doubtful; see the notes after them."], "r²SCAN+rVV10": {"reaction_energy_eV": -0.55}, "notes_on_the_results": {"doubts": ["Its reaction energy is that of a lower form of the product, to which no way was calculated."]}}, {"equation": "aniline → C₆H₆N* + H*, by C–H scission, with the H going to the face's N", "r²SCAN+rVV10": {"reaction_energy_eV": -0.03}, "notes_on_the_results": {"doubts": ["At 250 °C its product mostly falls back."]}}]}, "SiO₂": {"cell": "1.45 nm², 101 atoms before the gas, 1×1 k-points and 540 eV", "whole_molecule": {"held_by": "1 hydrogen bond between its N and the face's H", "shortest_distances_Å": {"its N to the face's H": 1.73}, "bader_charge_of_the_bound_molecule_e": 0.11, "binding_energy_eV": {"r²SCAN+rVV10": -1.13, "rev-vdW-DF2": -1.03, "optB88-vdW": -1.3, "HSE06-D3(BJ)": -1.16, "ωB97M-V": -1.17, "spread": "0.27 eV (24%)"}, "vibrations": "calculated", "desorption": {"log10_prefactor_per_second_at_250_C": 17.4, "log10_rate_constant_per_second": {"r²SCAN+rVV10": [7.5, 9.0], "rev-vdW-DF2": [6.3, 8.5, 9.9], "optB88-vdW": [5.8, 7.7], "HSE06-D3(BJ)": [7.2, 8.8], "ωB97M-V": [7.1, 8.7]}}}, "fastest_reaction_by_r²SCAN+rVV10_at_250_C": {"equation": "OH* + aniline → NHPh* + H₂O", "doubts": ["Some of these results are doubtful; see the notes after them."], "sort": "condensation of its N–H with the face's O–H group", "lengths_at_its_top_Å": {"N–H, parting": 1.34, "O–H, parting": 1.34, "Si–N, forming": 1.85, "H–O, forming": 1.18}, "desorption_barrier_of_the_by_product_eV": {"r²SCAN+rVV10": 0.5, "rev-vdW-DF2": 0.38, "optB88-vdW": 0.46, "HSE06-D3(BJ)": 0.39, "ωB97M-V": 0.47, "spread": "0.12 eV (24%)"}, "vibrations": "calculated", "log10_prefactor_per_second_at_250_C": 11.8, "notes_on_the_results": {"doubts": ["An approximate top stands in for its transition state, so its rate is rough.", "Its top is a saddle that a separate search of ours found, and wasn't converged again here."]}}, "other_reactions": [{"equation": "aniline → NHPh* + H*, by N–H scission, opening one of the face's Si–O bonds", "r²SCAN+rVV10": {"reaction_energy_eV": -0.46}, "notes_on_the_results": {"doubts": ["At 250 °C its product mostly falls back."]}}]}}, "inhibitor_layers": {"TiN(100)": {"form": "a layer of C₆H₆N from aniline, held by N–Ti bonds (aniline → C₆H₆N* + ½ H₂)", "doubts": ["Some of these results are doubtful; see the notes after them."], "molecules_in_the_cell": 8, "height_Å": 6.5, "bonds_to_the_face": {"N–Ti": {"for_each_molecule": 1.0, "mean_Å": 1.97}}, "share_of_the_face_hidden_from_above": 0.92, "widest_opening_from_above_Å": 0.9, "widest_opening_with_one_missing_Å": 2.0, "energy_of_adding_the_first_eV": {"r²SCAN+rVV10": -1.27, "rev-vdW-DF2": -0.99, "optB88-vdW": -1.19, "spread": "0.28 eV (22%)"}, "loss_by_H₂": {"equation": "C₆H₆N* + H₂ → aniline + H*", "note": "In r²SCAN+rVV10 its top is crossed far faster than this, and the rate is set by the escape of what leaves.", "reaction_energy_with_the_by_product_adsorbed_eV": {"r²SCAN+rVV10": -0.02, "rev-vdW-DF2": 0.06, "optB88-vdW": 0.09, "spread": "0.11 eV"}, "reaction_energy_with_the_by_product_in_the_gas_eV": {"r²SCAN+rVV10": 1.66, "rev-vdW-DF2": 1.6, "optB88-vdW": 1.86, "spread": "0.26 eV (16%)"}, "vibrations": "calculated", "log10_rate_per_molecule_per_second": {"r²SCAN+rVV10": [-11.3, -7.4, -4.8], "rev-vdW-DF2": [-10.7, -6.9], "optB88-vdW": [-13.8, -9.4, -6.5]}}, "notes_on_the_results": {"doubts": ["The program warned of the cell with 4 molecules (density in vacuum).", "The program warned of the cell with 5 molecules (density in vacuum).", "The program warned of the cell with 6 molecules (density in vacuum).", "The program warned of the cell with 7 molecules (density in vacuum).", "The program warned of the cell with 8 molecules (density in vacuum).", "The program warned of the cell with 9 molecules (density in vacuum).", "The program warned of the layer with a hole (density in vacuum)."]}}, "SiO₂": {"form": "a layer of C₆H₆N from aniline, held by N–Si bonds, in place of some of the face's OH (aniline + OH* → C₆H₆N* + H₂O)", "molecules_in_the_cell": 5, "molecules_per_nm2": 3.4, "hydrogen_bonds": {"the face's O–H to its N": {"for_each_molecule": 0.2, "mean_Å": 1.78}, "its N–H to the face's O": {"for_each_molecule": 0.2, "mean_Å": 2.17}}, "share_of_the_face_hidden_from_above": 0.81, "widest_opening_from_above_Å": 3.2, "widest_opening_with_one_missing_Å": 4.3, "energy_of_adding_the_first_eV": {"r²SCAN+rVV10": 0.11, "rev-vdW-DF2": 0.12, "optB88-vdW": -0.07, "HSE06-D3(BJ)": -0.05, "ωB97M-V": 0.0, "spread": "0.19 eV (173%)"}, "notes_on_the_results": {"doubts": ["By r²SCAN+rVV10 this form wouldn't be taken up in 100 s at 100 Pa and then stay for a second, between 100 and 300 °C, so the layer may not form.", "At 200 °C, with the inhibitor at 100 Pa and what it gives off at 0.1 Pa, this layer's free energy is about 0.4 eV a cell above that of a layer of 1 molecule, by r²SCAN+rVV10 and a lone molecule's thermal terms. So it would fill only with more of the inhibitor, or less of that gas."]}}}, "precursor_on_a_full_layer": {"TiN(100)": {"cell": "1.78 nm², with 264 atoms in the slab and its layer, 2×2 k-points and a cutoff of 540 eV", "not_searched": ["The clean face's reaction RuCpEt(CO)₂ → C₉H₉O₂Ru* + H*, by C–H scission, with the H going to the face's N wasn't searched here.", "The clean face's reaction RuCpEt(CO)₂ → RuC₉H₁₀O₂*, with new covalent bonds wasn't searched here."], "whole_molecule": {"held_by": "no bond or hydrogen bond, going by distances", "shortest_distances_Å": {"its C to an inhibitor's H": 2.65}, "bader_charge_of_the_bound_molecule_e": -0.01, "binding_energy_eV": {"r²SCAN+rVV10": -0.5, "rev-vdW-DF2": -0.41, "optB88-vdW": -0.61, "spread": "0.20 eV (40%)"}, "vibrations": "estimated", "desorption": {"log10_rate_constant_per_second": {"r²SCAN+rVV10": ["at once", "at once", "at once"], "rev-vdW-DF2": ["at once", "at once", "at once"], "optB88-vdW": [12.1, "at once", "at once"]}}}}, "SiO₂": "It wasn't calculated, since this layer isn't shown to stay at any of these temperatures, by any of the methods."}, "precursor_on_a_layer_with_one_molecule_missing": {"TiN(100)": {"cell": "1.78 nm², with 251 atoms in the slab and its layer, 2×2 k-points and a cutoff of 540 eV", "not_searched": ["The clean face's reaction RuCpEt(CO)₂ → C₉H₉O₂Ru* + H*, by C–H scission, with the H going to the face's N wasn't searched here.", "The clean face's reaction RuCpEt(CO)₂ → RuC₉H₁₀O₂*, with new covalent bonds wasn't searched here."], "whole_molecule": {"held_by": "bonding of its O to the face's Ti and hydrogen bonding of its O to an inhibitor's H", "shortest_distances_Å": {"its O to an inhibitor's H": 2.14, "its O to the face's Ti": 2.25}, "height_of_its_Ru_above_the_undisturbed_layer's_highest_heavy_atom_Å": -1.2, "bader_charge_of_the_bound_molecule_e": -0.09, "binding_energy_eV": {"r²SCAN+rVV10": -0.88, "rev-vdW-DF2": -0.57, "optB88-vdW": -1.0, "spread": "0.43 eV (49%)"}, "vibrations": "estimated", "desorption": {"log10_prefactor_per_second_at_250_C": 20.0, "log10_rate_constant_per_second": {"r²SCAN+rVV10": [10.5, 12.3, "at once"], "rev-vdW-DF2": ["at once", "at once", "at once"], "optB88-vdW": [9.0, 11.1, 12.5]}}}, "fastest_reaction_by_r²SCAN+rVV10_at_250_C": {"equation": "RuCpEt(CO)₂ → Ru(C₅H₅)(CO)₂* + Et*", "doubts": ["Some of these results are doubtful; see the notes after them."], "sort": "scission of its Ru–Et bond", "lengths_at_its_top_Å": {"Ru–C, parting": 2.96}, "reaction_energy_eV": {"r²SCAN+rVV10": 0.02, "rev-vdW-DF2": 0.49, "optB88-vdW": -0.01, "spread": "0.50 eV"}, "vibrations": "estimated", "log10_prefactor_per_second_at_250_C": 12.9, "notes_on_the_results": {"doubts": ["By r²SCAN+rVV10 at 250 °C its product mostly falls back, so its rate rests on the assumed further step, and would be higher if that is quicker, as when its parts move apart on the metal or one of them desorbs."]}}}, "SiO₂": "It wasn't calculated, since this layer isn't shown to stay at any of these temperatures, by any of the methods."}, "comparison": {"about": "These are calculated steps on ideal slabs, and no forecast of whether or where a film grows, even where the methods agree. A rule that we built on such steps called 22 of 50 published cases of selective deposition rightly (44%), where always saying “no selectivity” gets 25. What follows comes from the same states as the rates above. The precursor's uptake is how often an empty site gains it for at least a second. Where the bound molecule stays that long, every collision is assumed to count, less any that a calculated saddle before that state turns back. Otherwise it's the collisions times the chance of its likeliest reaction that leaves its central atom there. It has a range where a product can fall back or carry that atom off, or where the whole molecule, if it ignored its neighbours, would fill most sites but leaves within a second, as the further step that uses that state up takes a second or no time. Where r²SCAN+rVV10 has a by-product leave within that second, its calculated exit is the further step, and gives no range. By our own criterion the inhibitor stays where a lone molecule takes the layer's form within 100 s at 100 Pa, and then can't return to the gas within a second. A form that loses an H to a metal, or an acidic one to a bare metallic nitride's N or a metal's adsorbed O (whose hop to the metal is assumed), stays instead unless it's over 0.2 eV uphill in free energy, with that H adsorbed or gone as H₂ at 0.1 Pa, and always where we lack the H's energy. The layer is then taken to be complete, unless heat removes one of its molecules, or takes one over the top of a scission on a metal (other than a β hydrogen's), within a second, which may only thin it, and the precursor then has no rate. Nor has it where a form that wouldn't last crosses such a top, or loses one of two fragments other than H, sooner than it returns to the gas. Otherwise, where no form stays the surface is taken to be clean, though a few molecules may still break there, and where only another form does, whose layer wasn't calculated, the precursor has no rate. A layer is full by our own cut-off on what a further molecule gains, and a missing molecule's site is as it was before the inhibitor came. Further bonds, cross-links and reactions of a molecule's leftover ligands are left out, and only a few sorts of loss were searched. A form that has given off a by-product is assumed not to return, though on a hydroxylated oxide it might, by taking a neighbouring OH's proton.", "the_inhibitor's_fate": {"TiN(100)": {"note": "These leave out its decomposition, which has no calculated rate.", "r²SCAN+rVV10": ["stays unless it decomposes", "stays unless it decomposes", "stays unless it decomposes"], "rev-vdW-DF2": ["stays unless it decomposes", "stays unless it decomposes", "stays unless it decomposes"], "optB88-vdW": ["stays unless it decomposes", "stays unless it decomposes", "stays unless it decomposes"]}, "SiO₂": {"r²SCAN+rVV10": ["reacts too slowly to stay", "reacts too slowly to stay", "reacts too slowly to stay"], "rev-vdW-DF2": ["reacts too slowly to stay", "reacts too slowly to stay", "reacts too slowly to stay"], "optB88-vdW": ["reacts too slowly to stay", "reacts too slowly to stay", "reacts too slowly to stay"], "HSE06-D3(BJ)": ["reacts too slowly to stay", "reacts too slowly to stay", "reacts too slowly to stay"], "ωB97M-V": ["reacts too slowly to stay", "reacts too slowly to stay", "reacts too slowly to stay"]}}, "log10_of_the_precursor's_uptake_on_TiN(100)_over_that_on_SiO₂": {"without the inhibitor": {"r²SCAN+rVV10": [6.3, "4.7 to 6.1", "4.1 to 5.6"], "rev-vdW-DF2": ["2.7 to 4.8", "2.4 to 3.5"], "optB88-vdW": ["2.0 to 3.1", 1.8]}}, "at_250_C": {"the inhibitor": "By r²SCAN+rVV10, on TiN(100) the inhibitor stays unless it decomposes, and on SiO₂ it reacts too slowly to stay. On TiN(100) the layer's form lasts only if the H that it loses is carried off. On TiN(100) no rate is given for the layer's loss by heat. On SiO₂ the inhibitor would react in about 10^4.9 s, so a longer dose or a slightly lower barrier would leave some of it. On SiO₂ the inhibitor's own barrier is rough, as its top is no saddle.", "without the inhibitor": "By r²SCAN+rVV10, on TiN(100) the precursor is taken up by reacting (RuCpEt(CO)₂ → Ru(C₅H₅)(CO)₂* + Et*), at about 10^3 s⁻¹, or at about 10^4 s⁻¹ if the whole molecule, which fills most sites but leaves within a second, is used up at once. On TiN(100) that uptake is an empty site's, but most sites hold the whole molecule, and so react at about 10^1 s⁻¹. On SiO₂ the precursor is taken up by reacting (O–H* + RuCpEt(CO)₂ → O–Ru(C₅H₅)(CO)₂* + C₂H₆), at very roughly 10^-2 s⁻¹. On SiO₂ the top is approximate, so the rate is rough. Its calculated uptake is at least tenfold faster on TiN(100) by all 3 methods. It's over 1 s⁻¹ on both by optB88-vdW."}}, "run_times": {"about": "Measured hours of all the calculations that this pair draws on, most of which other records share. A card is a GPU.", "programs": ["dft", "dft", "PET-MAD-S 1.6.0", "simple-dftd3 1.7"], "r²SCAN+rVV10": {"core_hours": 2508.83, "card_hours": 0.57}, "rev-vdW-DF2": {"core_hours": 250.88}, "optB88-vdW": {"core_hours": 219.25}, "HSE06-D3(BJ)": {"core_hours": 2.78, "card_hours": 0.16}, "ωB97M-V": {"core_hours": 7.18, "card_hours": 0.34}, "searches, and other runs": {"core_hours": 836.8, "card_hours": 0.35}}}